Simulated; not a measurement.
{"formula": "GeSi", "space_group": "F-43m", "property": "point defect", "of": {"defect": "W on Ge's site"}, "method": {"name": "r²SCAN supercell at one k-point, searched from several starting structures in PBEsol, corrected for its size, and set against HSE06's band edges, with the energies of the states that are stable or nearly so from a larger supercell of 128 atoms", "program": "VASP 6.6.1, with our DFT code for the band edges and the permittivity, and pydefect 0.10.1 for the correction", "known_error": "Twenty-nine levels of Ti to Cu, nearly all in tetrahedral semiconductors, were 0.2 eV from measured ones on average, but both in gaps of over 3.5 eV were 0.8 too high; formation energies were 0.5 eV off for Schottky and Frenkel pairs, nearly all in halides, and a like calculation of neutral oxygen vacancies was 0.8 eV off; those tests had no larger supercell and no 4d or 5d guest."}, "notes": ["Spin–orbit coupling is left out, though it is strong in the 5d shell of W, so any level or spin that involves that shell is less sure."], "caution": "Some of these results are doubtful; see the notes after them.", "structure": {"cell": {"a": 5.545}, "sites": [["Ge", "4a", 0, 0, 0], ["Si", "4c", 0.25, 0.25, 0.25]], "relaxed_in": "r²SCAN", "starting_structure": "a calculated one from the Materials Project"}, "values": {"host_band_gap_eV": 1.1, "stable_charges": [0, -1, -2], "further_charges_may_be_stable": true, "transition_levels": [{"charges": "0/-1", "above_valence_band_eV": 0.76, "below_conduction_band_eV": 0.34}, {"charges": "-1/-2", "above_valence_band_eV": 1.05, "below_conduction_band_eV": 0.05}], "formation_energy_with_fermi_level_at_valence_band_top_eV": {"0": 4.4, "-1": 5.16, "-2": 6.21}, "formation_energy_with_fermi_level_in_mid_gap_eV": 4.4, "growth_for_these_energies": {"favours_the_defect": "most", "chemical_potentials_from_elements_at_0_K_eV": {"W": -0.94, "Ge": 0.0}, "in_equilibrium_with": ["the phases into which the crystal would decompose, in its place", "elemental Ge", "elemental Si", "solid WSi₂ from the Materials Project"]}, "unpaired_electrons": {"0": 2, "-1": 1, "-2": 0}, "capture_of_a_carrier": {"charge_before": -1, "captures": "hole", "zero_phonon_line_eV": 0.76, "relaxation_energy_eV": 0.07, "mean_phonon_energy_meV": null, "huang_rhys_factor": null, "classical_barrier_to_nonradiative_capture_eV": null, "emission_peak_if_radiative_eV": 0.69, "emission_width_at_300_K_eV": 0.14}}, "ground_state": {"method": "r²SCAN", "program": "our DFT code", "energy_above_hull_meV_per_atom": 13, "magnetic_order": "none"}, "notes_on_the_results": {"notes": ["Charges from +2 to −4 were calculated, in a supercell of 54 atoms whose images lie 11.8 Å apart. There, at one mean-value k-point, away from Γ, VASP relaxed 33 defect structures with PBEsol, and then, with r²SCAN, the best at each charge that the defect held. A relaxation stops, often at its first step in the second functional, once it is predicted to gain under 4 meV more in the first or 8 meV in the second, and that gain is counted. One that runs out of steps may have up to 50 meV left. The size correction (after Kumagai and Oba) uses a static permittivity of 13.0.", "Aligned by the mean electrostatic potential, HSE06's valence-band top lies 0.20 eV below r²SCAN's, and its conduction-band bottom 0.13 eV above r²SCAN's, whose gap is 0.78 eV with the supercell's settings. Unless it is said below, a deep level stays put while those edges move, so its depth changes by that edge's shift.", "With r²SCAN, VASP also relaxed the states that are stable or nearly so in a larger supercell, of 128 atoms whose images lie 15.7 Å apart, and corrected them likewise. That changed their energies by +0.02 eV at 0, −0.02 eV at −1 and −0.09 eV at −2. The results include those changes, while the structures, the relaxation that follows a capture and any other state's energy are the first cell's. Counting from the valence-band top, the first cell alone gave (0/−1) at 0.80 eV.", "At a charge of 0, with two unpaired electrons and 82% of the atoms' spin on one W, it has 4 Si at 2.45 Å, where Ge had 4 Si at 2.40 Å. At a charge of −1, with one unpaired electron and 81% of the atoms' spin on one W, it has 4 Si at 2.39 to 2.42 Å, where Ge had 4 Si at 2.40 Å. At a charge of −2, it has 4 Si at 2.34 to 2.37 Å, where Ge had 4 Si at 2.40 Å.", "These energies put the crystal 13 meV per atom above its competing phases of other formulas, which is within the functional's error, so it is taken as level with them, which narrows the chemical potentials' range or fixes them.", "At a charge of −1 the defect can capture a hole from the valence-band top, which frees 0.76 eV. The atoms then move, by 1.3 amu^½ Å in mass-weighted distance, and give 0.07 eV to phonons, so the emission peaks at 0.69 eV. They relax too little within the cell for the phonons' energy to be told from noise, but by a classical estimate the band is 0.14 eV wide at half its height at 300 K. As it came, that energy is 41 meV, for a Huang–Rhys factor of 1.7, which is only for information. The two states' parabolas cross 1.7 eV up, which is the classical barrier to capture without light. Any error in HSE06's gap passes into these energies. This isn't the light of a transition within W's own d or f shells, which wasn't calculated. With so little relaxation the barrier can't be told from noise either. In our tests in GaN, this method's emission peaks were 0.15 to 0.9 eV too low.", "Where W has a partly filled d or f shell, its levels are less sure, since r²SCAN misplaces such a shell. At a charge of +2 a state with two unpaired electrons lay lowest in PBEsol, but had some of its charge in a band. So the one that was kept, with no unpaired electrons, may be an excited state, and that charge more stable than it seems. That near the conduction-band bottom, and at so high a charge, (−1/−2) may not lie in the gap at all, given the error of the correction for the cell's size.", "With the Fermi level at the valence-band top, the formation energy is 5.49 eV at a charge of +2, 8.47 eV at −3 and 10.08 eV at −4. By these runs those charges are never stable, and in a larger cell the defect may not keep them.", "The level (−1/−2) lies inside r²SCAN's own conduction band, and would leave the gap if it moved with that edge to HSE06's. Each charge's spin was chosen at a k-point that splits degenerate levels, and in PBEsol unless another came close there, so a higher one may be the true one. Only the nearest neighbours are listed, so longer bonds may be left out.", "Another form of this crystal is 5 meV per atom lower, so this one may be unstable to a distortion that this supercell can't hold.", "The functionals r²SCAN and HSE06 agree that this defect can turn negative (an acceptor level), but not on its charges: in r²SCAN it is stable at a charge of 0, −1 and −2; in HSE06 at 0 and −1. A level counts here however deep it is, and needn't dope the crystal. Further charges may be stable in r²SCAN. The one level that can be compared is (0/−1): r²SCAN and HSE06 put it 69% and 78% of the way up their gaps, and differ by 9% of the gap. These results aren't independent: the hybrid starts from r²SCAN's structures and spins and tries no other charge, and r²SCAN takes HSE06's band edges. The defect wasn't calculated in DD-RSH-CAM.", "Across a series of dopants on Ge's site in this crystal, r²SCAN, HSE06 and DD-RSH-CAM mostly agree on the trend of the levels that all three give as values. Among 18 dopants, 131 pairs of those levels have the same charges and lie at least 5% of the gap apart in some functional, and all three put 125 of these pairs in the same order. That leaves out any level that one of them doesn't settle, on which they may agree less. On whether a dopant can turn positive, negative, both or neither anywhere in the gap, they agree for 22 of the 24 whose stable charges all three give.", "The remaining notes are on the crystal's structure and ground state.", "At its size, the gap in r²SCAN is typically 20 to 40% too narrow, by our tests, and can be under half the real one."]}, "run_times": {"this_property": ["Our DFT code, r²SCAN single point (2 atoms, 6×6×6 k-mesh): 2 s on 4 vCPUs (AMD EPYC 9R05).", "Our DFT code, HSE06 single point with band energies (2 atoms, 7×7×7 k-mesh, bands at 3 k-points): 6 s on 16 vCPUs (AMD EPYC).", "Our DFT code, r²SCAN single point with band energies (2 atoms, 432 k-points, bands at 4 k-points): 3 s on 4 vCPUs (Intel Xeon 6975P-C).", "Our DFT code, r²SCAN DFPT Γ-point phonons, permittivity and Born charges with their ground state (2 atoms, 7×7×7 k-mesh, 10×10×10 k-mesh for the density and further k-points of its own for the field's response): 12 s on 4 vCPUs (Intel Xeon 6975P-C).", "pydefect, finite-size charge corrections, 40 runs: 2 to 3 s each on 4 vCPUs, summing to 84 s.", "Its runs, timed or not, include those on the perfect crystal, and any on an element, but not those behind its hull of competing phases."]}}